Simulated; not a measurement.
{"fragment": "AlH3(N(CH3)3)", "formula": "AlC3H12N", "covered_by": "I*, 8 in the cell, or 5.7 a nm²", "face": "Al₃Ta(110)", "about": "Part of a network of reactions for the thermal atomic layer deposition of Al3Ta on itself. The slab was cut from the crystal at rev-vdW-DF2's lattice (a = 3.846, c = 8.550 Å), and is 8.1 Å thick, with its lowest 57% of atoms held and Al outermost. In rev-vdW-DF2 it had the lowest surface energy of 23 endings of 9 low-index faces that aren't polar, each in its smallest cell, at chemical potentials midway between those of the film's equilibria with its two neighbouring solids. In rev-vdW-DF2's tests of this slab with Cl, CO and an adatom, a finer k-mesh than the energies' moved an energy of adsorption by up to 0.01 eV (0.7%), a wider cell (where the site was the same) by 0.01 eV (0.6%), and more held layers by 0.04 eV (2.3%), where the percentages are of those energies' mean size.", "method": "Plane-wave PAW DFT in our DFT code. rev-vdW-DF2 made the structures and vibrations, from starts that learned potentials proposed, and r²SCAN+rVV10, optB88-vdW and RPBE are single points on those structures. optB88-vdW is close kin to rev-vdW-DF2, so their agreement shows little. RPBE has no dispersion, so it binds large fragments too weakly, to the slab and to each other. A star marks what is adsorbed. Energies are electronic, with no zero-point energy unless they say so. PET-MAD ran with D3 dispersion. The slab is Al66Ta18, with its lowest 48 atoms held, in a cell of 1.40 nm² by 30 Å, with a dipole correction. Its k-mesh is 2×2 shifted for structures and 3×3 for energies, which are extrapolated from a Gaussian smearing of 0.2 eV. Each energy had a search for lower electronic states. rev-vdW-DF2's also tested for a magnet, and the other methods have spin only where it found one. In a bond or a structure the slab's atoms are marked (s) and the layer's (l), and z is from the slab's highest atom under the layer alone. Atoms count as bonded within 1.22 times the sum of their covalent radii plus 0.1 Å, and hollows of different stacking aren't told apart. Wavenumbers are with the slab held still, so by the reduced mass the stretch of a bond to one of its atoms is too low, by up to about half where that atom is much the lighter. The layer is held still too, so the stretch of a heavy atom's bond to one of its light atoms can be several times too low. The layer's copies are spectators, and whatever the equation names is added to them. Every structure has that same count, which stay whole on the slab but are arranged anew, and its energy is taken against the layer alone, as its own search arranged it, which needn't be the lowest way. What is added can squeeze the spectators into the rest of a small cell, which can cost more than on a wide face at this coverage. Only a metal atom that is added, bare or in a complex, may bond to spectators, and not if one of its ligands is their like. Any other bond to one counts as another species, and so as another step. Whether such a layer would form, or last at a process's temperature, isn't tested here.", "the_layer_alone_in_rev-vdW-DF2": {"copies_by_their_bonds": {"I to 2 Al": 4, "I to 2 Al and 1 Ta": 2, "I to 1 Al": 2}}, "known_errors": ["Against 9 binding energies of H, O and small molecules on Ru, Rh and Ir, derived from measurements, the mean absolute error was 0.33 eV (29% of the mean size) in rev-vdW-DF2, 0.49 (43%) in r²SCAN+rVV10, 0.33 (29%) in optB88-vdW and 0.29 (25%) in RPBE. In rev-vdW-DF2, all of them were too strong. RPBE's error is mostly that of NH₃ and two alkanes, which it binds too weakly or not at all. In rev-vdW-DF2, 7 differences between them of over 0.2 eV (0.61 on average) were 25% off, and 100% had the right sign. So rev-vdW-DF2 missed our pass mark (0.2 eV and 25%, with differences under 50% off and 85% right in sign). Trends between faces are barely tested. No measured case had a halogen, a precursor or a large ligand, or was on Mo or a compound.", "In all 26 whole reactions that were checked against tabulated enthalpies (of metal halides, carbonyls and RuO₄), all four methods put the way from the gaseous precursor to the film too far uphill, by a mean 1.6 to 1.9 eV a molecule (47% to 57% of the mean size). Their spread doesn't show this error, and how it's shared among the steps is unknown.", "That check is of clean faces. Among spectators only two values were checked, water's binding among O on Ru and CO's barrier to burning among O on Rh (with 0.44 of a layer, against the measured 0.5), and the mean absolute error was 0.18 eV (20% of the mean size) in rev-vdW-DF2, 0.33 (37%) in r²SCAN+rVV10, 0.18 (21%) in optB88-vdW and 0.27 (30%) in RPBE. These are too few for a pass.", "A lower arrangement may exist. A fragment that is no step's reactant has seldom had such a start.", "Of 161 random states and tops on covered faces, a search twice as long from another seed found one lower by over 0.1 eV for 29 (18%), by 1.12 eV at most, and only a higher one for 25. It found one for 1 of the 2 that had none.", "In 14 random cases with no spin in the narrower cells, VASP's r²SCAN+rVV10 gave the saddles' heights over their two ends within 0.008 eV of this program's on average (1.0% of their mean size), and 0.04 eV at worst."], "search": "The learned potential PET-MAD relaxed 56 starts, and then 48 changes to the lowest. The starts brought the free molecule down onto the layer or into a hole in it, or took its poses from the clean face, so a lower form may lie behind a barrier. One more lay on top of the layer, with its bonds held until DFT took over. Some were set aside, as one of the slab's atoms left its site (4 starts); it broke up (1 start). Another learned potential relaxed the lowest again. DFT relaxed 6 of the proposed structures.", "reaction": "AlH3(N(CH3)3)(g) → AlH3(N(CH3)3)*", "its_energy_eV": {"covered": {"rev-vdW-DF2": -1.66, "r²SCAN+rVV10": -1.77, "optB88-vdW": -1.7, "RPBE": -0.28, "range": "1.49 eV, 110% of their mean size (0.11 eV without RPBE)", "signs": "agree"}, "clean": {"rev-vdW-DF2": -1.6, "r²SCAN+rVV10": -1.83, "optB88-vdW": -1.53, "RPBE": -0.76}}, "rise_from_the_clean_face_eV": {"rev-vdW-DF2": -0.06, "r²SCAN+rVV10": 0.06, "optB88-vdW": -0.17, "RPBE": 0.48, "range": "0.65 eV, 338% of their mean size (0.23 eV without RPBE)", "signs": "differ"}, "entrance": "PET-MAD pressed the molecule through the layer onto the slab and lifted it off in several ways, and DFT relaxed only the highest point of the lowest one or two, with the height of its centre held and springs that keep its bonds from stretching far, which can raise it. A point whose layer then moved by over 0.8 Å is passed over, so the easiest way in may be lower. It lay 3.7 Å from the slab, and at -0.28 eV against the free molecule in rev-vdW-DF2. So no clear barrier over the gas was seen, but the potential may hide one further in. The layer moved by up to 0.6 Å in that relaxation, so a point further in may lie higher.", "in_rev-vdW-DF2": {"bonded": "Al to 2 Al; H to 1 Ta; H to 1 Al (×2); Al to a spectator's I (×2)", "bonded_on_the_clean_face": "Al to 4 Al and 1 Ta; H to 1 Al (×3)", "bonds_to_the_slab_Å": {"Al1–Al(s)": [3.04, 3.09], "H15–Ta(s)": [1.85], "H16–Al(s)": [1.87], "H17–Al(s)": [1.74]}, "own_bonds_Å": {"Al1–N6": 2.1, "C2–N6": 1.49, "N6–C7": 1.49, "N6–C11": 1.49, "Al1–H15": 1.82, "Al1–H16": 1.69, "Al1–H17": 1.73}, "bader_charge_e": -0.03, "bader_charges_e": {"Al1": 2.21, "C2": 0.28, "N6": -1.13, "C7": 0.27, "C11": 0.27}, "work_function_eV": {"the_layer_alone": 5.06, "with_it": 4.17}, "wavenumbers_cm-1": "64 87 91 121 178 189 237 270 285 289 308 315 415 420 464 504 540 653 747 796 962 971 1004 1028 1079 1080 1116 1209 1214 1218 1386 1387 1389 1422 1424 1427 1431 1450 1453 1458 1518 1697 2933 2936 2940 3015 3018 3025 3047 3055 3061", "to_the_nearest_spectators_Å": ["Al1–I(l) 2.76", "Al1–I(l) 2.80", "H16–I(l) 3.03"], "structure_Å": "Al1 0.00 0.00 1.98; C2 -0.15 0.27 5.00; H3 0.83 -0.22 5.03; H4 -0.01 1.35 4.90; H5 -0.69 0.06 5.94; N6 -0.93 -0.25 3.85; C7 -1.22 -1.69 4.10; H8 -1.77 -1.79 5.05; H9 -1.83 -2.10 3.29; H10 -0.28 -2.25 4.16; C11 -2.23 0.49 3.78; H12 -2.79 0.35 4.72; H13 -2.83 0.11 2.95; H14 -2.04 1.56 3.63; H15 0.86 0.13 0.39; H16 -1.14 1.08 1.35; H17 -0.78 -1.46 1.47; Al(s) -0.70 2.15 -0.12; Al(s) -0.71 -2.03 -0.17; Ta(s) 0.71 0.15 -1.45; I(l) 2.19 -1.55 2.60; I(l) 1.40 2.37 2.53; I(l) -2.30 3.86 1.65"}, "notes": ["AlH3(N(CH3)3)* is bound differently on the clean face (Al to 4 Al and 1 Ta; H to 1 Al (×3)), so the two faces' values are of unlike states."], "doubts": ["Some of these results are doubtful; see the notes after them."], "notes_on_the_results": {"doubts": ["In rev-vdW-DF2 2 of 6 starts of AlH3(N(CH3)3)* didn't stay as they were. The lowest of those became AlH2(N(CH3)3)* + H*, 0.15 eV above the given state, which may be short-lived."]}, "run_times": ["a search for a fragment's layers with the learned potential PET-MAD (102 atoms): 1,970 s on 16 vCPUs (AMD EPYC).", "anneals by molecular dynamics, and relaxations with a learned potential, and not DFT (92 atoms): 148 s on one shared H100.", "relaxations with a learned potential, and not DFT, 2 runs (92 to 109 atoms): 1 to 3 s each on one shared H100.", "rev-vdW-DF2 relaxation of a slab in our DFT code, 11 runs (92 to 109 atoms): 85 to 532 s each on 16 vCPUs (AMD EPYC, Intel Xeon).", "rev-vdW-DF2 single point on a slab in our DFT code, with a search for lower electronic states, 7 runs (92 to 109 atoms): 44 to 348 s each on 16 vCPUs (AMD EPYC, Intel Xeon).", "a search for a fragment's poses with the learned potential PET-MAD (101 atoms): 1,610 s on 16 vCPUs (AMD EPYC).", "a search for a fragment's poses among spectators with the learned potential PET-MAD (109 atoms): 1,817 s on 16 vCPUs (Intel Xeon).", "r²SCAN+rVV10 single point on a slab in our DFT code, with a search for lower electronic states, 4 runs (92 to 109 atoms): 185 to 334 s each on 16 vCPUs (AMD EPYC, Intel Xeon).", "optB88-vdW single point on a slab in our DFT code, with a search for lower electronic states, 4 runs (92 to 109 atoms): 78 to 257 s each on 16 vCPUs (AMD EPYC, Intel Xeon).", "RPBE single point on a slab in our DFT code, with a search for lower electronic states, 4 runs (92 to 109 atoms): 43 to 86 s each on 16 vCPUs (AMD EPYC, Intel Xeon).", "rev-vdW-DF2 force constants of an adsorbate by finite differences in our DFT code, 3 runs (109 atoms): 791 to 2,275 s each on 16 vCPUs (AMD EPYC, Intel Xeon).", "rev-vdW-DF2 relaxation with a molecule's height held in our DFT code, with the learned potential PET-MAD choosing the steps, 2 runs (109 atoms): 390 to 632 s each on 16 vCPUs (Intel Xeon)."]}